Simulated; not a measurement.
{"formula": "SmVO4", "space_group": "I4_1/a", "property": "band gap under pressure", "method": {"name": "r²SCAN, from cells of slightly less and more volume with the shape and atoms relaxed, at 0 K", "program": "our DFT code", "known_error": "In our tests of r²SCAN on nine mostly stiff crystals without moments, the gap's dE/d ln V was on average 1.0 eV from the measured one and its dE/dP 7 meV per GPa, though a soft crystal's error per GPa can be many times that; none of those tests used our PAW files with 4f in the core."}, "notes": ["With 4f held in the core, the band edges are those of the other electrons, and the real crystal may have a 4f level between them.", "The remaining notes are on the crystal's structure and ground state.", "A real form can lie above another if it is made at high pressure or temperature. DFT can also misrank two forms, as r²SCAN puts rutile above anatase, and hcp Co above bcc.", "Sm is calculated as trivalent, with its 4f electrons held in the core, so their moment and levels are left out. Its PAW file is pslibrary's, regenerated with an added f projector that was set by agreement with VASP.", "Sm's empty 4f level may really lie below the conduction band, and narrow the gap.", "The gap in r²SCAN is usually too narrow, unless a real 4f level lies inside it."], "caution": "Some of these results are doubtful; see the notes after them.", "values": {"gap_slope_with_pressure_meV_per_GPa": 4.2, "gap_slope_with_log_volume_eV": -0.64, "least_direct_gap_slope_with_log_volume_eV": -0.94, "hydrostatic_bulk_modulus_GPa": 152}, "measured": ["The measured bulk modulus is 133 GPa, at room temperature, by x-ray diffraction under pressure (quoted by Errandonea and Garg, arXiv:1805.12418, 2018).", "A bulk modulus that is fitted to volumes under pressure depends on how fast the fit lets it rise with pressure, and can be off by several per cent. At room temperature it also tends to lie below its value at 0 K.", "Measured: bulk modulus 133 GPa (powder, high-pressure XRD in methanol-ethanol-water)."], "structure": {"origin_choice": 2, "cell": {"a": 5.095, "c": 11.484}, "sites": [["Sm", "4a", 0, 0.25, 0.125], ["V", "4b", 0, 0.25, 0.625], ["O", "16f", 0.138, 0.0009, 0.2957]], "relaxed_in": "r²SCAN", "starting_structure": "a calculated one from the Materials Project"}, "ground_state": {"method": "r²SCAN", "program": "our DFT code", "energy_above_hull_meV_per_atom": 21, "band_gap_eV": 3.31, "magnetic_order_without_4f_moments": "none"}, "notes_on_the_results": {"notes": ["With 2% less and more volume (steps of 0.02 in ln V), and the shape and atoms relaxed, the pressure changes by +3.17 and −2.89 GPa, which is a bulk modulus of 152 GPa. Each 1% of volume changes a by 0.30% and c by 0.41%.", "The r²SCAN gap changes by +14 meV when squeezed and by −12 meV when stretched, so dE/d ln V is −0.64 eV and dE/dP is 4.2 meV per GPa.", "The least direct gap changes by +20 meV when squeezed and by −18 meV when stretched, so its dE/d ln V is −0.94 eV and its dE/dP is 6.2 meV per GPa.", "A slope of under 1 eV in the volume is within the method's error, so even its sign is unsure.", "The remaining notes are on the crystal's structure and ground state.", "The crystal lies 21 meV per atom above another structure of this formula, a measured one (COD 1527826) in space group I4_1/amd."]}, "run_times": {"this_property": ["Our DFT code, r²SCAN relaxation in a fixed cell, 5 runs (12 atoms, 256 k-points): from 7 s (1 step) to 14 s (4 steps) on 16 vCPUs (AMD EPYC), summing to 52 s.", "Our DFT code, r²SCAN single point with band energies, 3 runs (12 atoms, 75 k-points, bands at 24 k-points): 9 s each on 4 vCPUs (AMD EPYC), summing to 27 s.", "Together these used 16 vCPU-minutes."]}}